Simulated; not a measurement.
{"formula": "KPbPS4", "space_group": "Pnma", "property": "phonon spectrum", "method": {"name": "harmonic phonons by finite displacements in r²SCAN+rVV10", "program": "Our DFT code for the forces and phonopy 4.13 for the interpolation, with our own scripts for the force constants and sums", "known_error": "In our tests of r²SCAN, 11 of 136 crystals with a measured structure had an imaginary mode, and in 7 crystals whose lowest mode was at 20i to 73i cm⁻¹, VASP's lay within 9 cm⁻¹ of it."}, "notes": ["The force constants are from frozen waves at 8 distinct wavevectors, on a superlattice that is at least 13 Å across.", "The LO–TO splitting is from Born charges and ε∞ found by perturbation theory in our DFT code with r²SCAN.", "The optical frequencies at Γ are without the shift of the longitudinal modes.", "The zone's boundary is listed only where a wave doubles the cell.", "The dispersion's lines are in the reciprocal axes of the conventional cell, and run from Γ up to the wave that doubles the primitive cell. A point with * is interpolated, which is least sure for the lowest branches, and can make a real mode imaginary. At ζ = 0 the longitudinal modes have their shift for that direction.", "A negative frequency is an imaginary one.", "Wavevectors q are in the reciprocal axes of the conventional cell.", "The vibrations are calculated without spin–orbit coupling, which can shift them with such heavy atoms.", "The remaining notes are on the crystal's structure and ground state.", "The gap in r²SCAN+rVV10 is typically 20 to 30% too narrow, by our tests.", "With spin–orbit coupling a gap in r²SCAN+rVV10 is usually too narrow, so it needn't be nearer the real one than the gap without."], "caution": "Some of these results are doubtful; see the notes after them.", "structure": {"cell": {"a": 16.575, "b": 6.608, "c": 6.529}, "sites": [["K", "4c", 0.2113, 0.25, -0.0198], ["Pb", "4c", 0.4779, 0.25, 0.7836], ["P", "4c", 0.4024, 0.25, 0.28], ["S", "4c", 0.0235, 0.25, 0.1483], ["S", "4c", 0.3309, 0.25, 0.5333], ["S", "8d", 0.1221, 0.5026, 0.6031]], "relaxed_in": "r²SCAN+rVV10", "starting_structure": "a measured one from the Crystallography Open Database"}, "values": {"has_imaginary_modes": true, "most_imaginary_frequency_cm-1": -32, "most_imaginary_at": "Γ", "highest_frequency_cm-1": 587, "optical_frequencies_at_gamma_cm-1": [-32, -30, 11, 28, 30, 30, 42, 43, 46, 49, 52, 59, 60, 62, 68, 70, 71, 77, 77, 89, 93, 93, 95, 95, 98, 104, 104, 105, 106, 111, 111, 112, 116, 120, 120, 130, 133, 135, 136, 138, 139, 140, 150, 150, 157, 187, 189, 192, 194, 214, 214, 227, 228, 245, 247, 248, 249, 261, 261, 262, 263, 284, 286, 286, 286, 422, 423, 423, 424, 531, 532, 537, 541, 542, 543, 544, 545, 556, 563, 569, 573], "highest_longitudinal_frequency_at_gamma_cm-1": 587, "frequencies_at_zone_boundary_cm-1": {"q = (1/2, 0, 0)": [-31, -31, 7, 7, 19, 19, 29, 29, 30, 30, 45, 45, 50, 50, 60, 60, 64, 64, 70, 70, 79, 79, 93, 93, 93, 93, 98, 98, 102, 102, 105, 105, 111, 111, 118, 118, 125, 125, 131, 131, 138, 138, 140, 140, 149, 149, 160, 160, 188, 188, 193, 193, 214, 214, 228, 228, 246, 246, 248, 248, 261, 261, 263, 263, 286, 286, 286, 286, 422, 422, 424, 424, 531, 531, 541, 541, 544, 544, 544, 544, 559, 559, 574, 574], "q = (0, 0, 1/2)": [-20, -20, -6, -6, 31, 31, 34, 34, 46, 46, 51, 51, 58, 58, 60, 60, 65, 65, 71, 71, 83, 83, 89, 89, 95, 95, 101, 101, 103, 103, 107, 107, 110, 110, 120, 120, 122, 122, 131, 131, 131, 131, 135, 135, 139, 139, 151, 151, 184, 184, 197, 197, 208, 208, 222, 222, 246, 246, 248, 248, 272, 272, 274, 274, 282, 282, 292, 292, 423, 423, 424, 424, 529, 529, 540, 540, 543, 543, 545, 545, 570, 570, 587, 587], "q = (1/2, 0, 1/2)": [-20, -20, -6, -6, 32, 32, 33, 33, 46, 46, 51, 51, 60, 60, 60, 60, 62, 62, 72, 72, 83, 83, 89, 89, 98, 98, 102, 102, 102, 102, 104, 104, 112, 112, 112, 112, 127, 127, 131, 131, 132, 132, 135, 135, 139, 139, 151, 151, 184, 184, 197, 197, 208, 208, 222, 222, 246, 246, 248, 248, 272, 272, 274, 274, 282, 282, 292, 292, 423, 423, 424, 424, 529, 529, 540, 540, 543, 543, 545, 545, 570, 570, 587, 587], "q = (0, 1/2, 1/2)": [26, 26, 27, 27, 44, 44, 46, 46, 56, 56, 56, 56, 58, 58, 61, 61, 72, 72, 75, 75, 84, 84, 87, 87, 94, 94, 96, 96, 99, 99, 104, 104, 113, 113, 114, 114, 124, 124, 127, 127, 141, 141, 142, 142, 152, 152, 153, 153, 196, 196, 197, 197, 209, 209, 210, 210, 257, 257, 258, 258, 269, 269, 270, 270, 276, 276, 276, 276, 420, 420, 420, 420, 533, 533, 534, 534, 550, 550, 555, 555, 567, 567, 573, 573], "q = (1/2, 1/2, 1/2)": [27, 27, 27, 27, 45, 45, 45, 45, 56, 56, 56, 56, 60, 60, 60, 60, 74, 74, 74, 74, 85, 85, 85, 85, 97, 97, 97, 97, 100, 100, 100, 100, 113, 113, 113, 113, 126, 126, 126, 126, 142, 142, 142, 142, 153, 153, 153, 153, 196, 196, 196, 196, 210, 210, 210, 210, 257, 257, 257, 257, 269, 269, 269, 269, 276, 276, 276, 276, 420, 420, 420, 420, 533, 533, 533, 533, 552, 552, 552, 552, 570, 570, 570, 570], "q = (0, 1/2, 0)": [33, 33, 35, 35, 42, 42, 42, 42, 43, 43, 44, 44, 58, 58, 58, 58, 77, 77, 80, 80, 89, 89, 89, 89, 92, 92, 94, 94, 99, 99, 99, 99, 104, 104, 118, 118, 122, 122, 125, 125, 139, 139, 150, 150, 159, 159, 160, 160, 192, 192, 192, 192, 220, 220, 220, 220, 255, 255, 256, 256, 260, 260, 260, 260, 276, 276, 276, 276, 420, 420, 420, 420, 531, 531, 532, 532, 551, 551, 554, 554, 562, 562, 568, 568], "q = (1/2, 1/2, 0)": [34, 34, 34, 34, 42, 42, 42, 42, 44, 44, 44, 44, 58, 58, 58, 58, 79, 79, 79, 79, 88, 88, 88, 88, 93, 93, 93, 93, 101, 101, 101, 101, 109, 109, 109, 109, 124, 124, 124, 124, 145, 145, 145, 145, 160, 160, 160, 160, 192, 192, 192, 192, 220, 220, 220, 220, 255, 255, 255, 255, 260, 260, 260, 260, 276, 276, 276, 276, 420, 420, 420, 420, 532, 532, 532, 532, 552, 552, 552, 552, 565, 565, 565, 565]}, "dispersion_cm-1": {"(ζ, 0, 0)": {"ζ = 0": [-32, -30, 0, 0, 0, 11, 28, 30, 30, 42, 43, 46, 49, 52, 59, 60, 62, 70, 70, 71, 77, 77, 89, 93, 93, 95, 95, 98, 104, 104, 106, 108, 111, 111, 112, 116, 120, 130, 133, 135, 136, 139, 139, 140, 150, 150, 150, 165, 187, 189, 192, 194, 214, 214, 228, 228, 245, 247, 248, 249, 261, 261, 263, 263, 286, 286, 286, 286, 422, 423, 423, 424, 531, 532, 541, 542, 543, 544, 544, 545, 556, 563, 569, 577], "ζ = 1/4*": [-31, -30, 3, 10, 10, 16, 26, 28, 30, 39, 43, 46, 49, 52, 60, 61, 61, 68, 70, 71, 78, 78, 90, 93, 93, 96, 96, 96, 103, 104, 104, 107, 111, 111, 112, 119, 122, 128, 130, 134, 136, 139, 139, 140, 149, 150, 154, 164, 187, 188, 192, 194, 214, 214, 228, 228, 245, 246, 248, 249, 261, 261, 263, 263, 286, 286, 286, 286, 422, 423, 423, 424, 531, 532, 541, 542, 543, 544, 544, 544, 557, 561, 571, 576], "ζ = 1/2": [-31, -31, 7, 7, 19, 19, 29, 29, 30, 30, 45, 45, 50, 50, 60, 60, 64, 64, 70, 70, 79, 79, 93, 93, 93, 93, 98, 98, 102, 102, 105, 105, 111, 111, 118, 118, 125, 125, 131, 131, 138, 138, 140, 140, 149, 149, 160, 160, 188, 188, 193, 193, 214, 214, 228, 228, 246, 246, 248, 248, 261, 261, 263, 263, 286, 286, 286, 286, 422, 422, 424, 424, 531, 531, 541, 541, 544, 544, 544, 544, 559, 559, 574, 574]}, "(0, ζ, 0)": {"ζ = 0": [-30, 0, 0, 0, 11, 28, 30, 30, 42, 43, 46, 49, 49, 52, 59, 60, 62, 68, 70, 71, 77, 83, 93, 93, 93, 95, 95, 98, 104, 104, 105, 106, 111, 111, 112, 116, 120, 120, 133, 135, 136, 139, 139, 140, 150, 150, 150, 157, 187, 189, 194, 194, 214, 214, 227, 228, 245, 247, 248, 254, 261, 261, 262, 263, 284, 286, 286, 286, 422, 423, 423, 424, 531, 532, 537, 541, 542, 543, 544, 556, 563, 568, 569, 573], "ζ = 1/4*": [16, 17, 25, 28, 35, 36, 37, 39, 40, 47, 48, 50, 55, 56, 58, 62, 63, 64, 77, 77, 82, 89, 91, 91, 92, 93, 96, 98, 101, 102, 105, 108, 109, 112, 115, 115, 117, 121, 121, 134, 138, 141, 143, 144, 148, 154, 155, 156, 189, 190, 194, 195, 215, 216, 225, 226, 252, 252, 253, 256, 259, 259, 260, 261, 279, 279, 281, 282, 421, 421, 422, 422, 531, 531, 533, 535, 546, 550, 553, 554, 561, 566, 568, 570], "ζ = 1/2": [33, 33, 35, 35, 42, 42, 42, 42, 43, 43, 44, 44, 58, 58, 58, 58, 77, 77, 80, 80, 89, 89, 89, 89, 92, 92, 94, 94, 99, 99, 99, 99, 104, 104, 118, 118, 122, 122, 125, 125, 139, 139, 150, 150, 159, 159, 160, 160, 192, 192, 192, 192, 220, 220, 220, 220, 255, 255, 256, 256, 260, 260, 260, 260, 276, 276, 276, 276, 420, 420, 420, 420, 531, 531, 532, 532, 551, 551, 554, 554, 562, 562, 568, 568]}, "(0, 0, ζ)": {"ζ = 0": [-32, -30, 0, 0, 0, 11, 28, 30, 30, 42, 44, 46, 49, 52, 59, 60, 62, 68, 70, 71, 77, 77, 89, 93, 93, 95, 98, 104, 104, 105, 106, 111, 111, 111, 112, 120, 120, 130, 133, 135, 136, 139, 139, 140, 147, 150, 156, 157, 187, 189, 192, 194, 214, 214, 227, 231, 245, 247, 248, 249, 261, 262, 263, 270, 284, 286, 286, 290, 422, 423, 423, 425, 531, 532, 537, 541, 542, 543, 545, 548, 556, 569, 573, 587], "ζ = 1/4*": [-27, -27, 11, 14, 15, 18, 28, 34, 39, 40, 47, 48, 56, 57, 59, 65, 65, 66, 70, 71, 79, 79, 90, 94, 95, 98, 99, 99, 100, 104, 106, 108, 109, 113, 118, 124, 126, 127, 128, 132, 134, 135, 136, 138, 138, 143, 154, 155, 185, 186, 195, 196, 209, 211, 223, 226, 246, 247, 248, 248, 266, 267, 274, 274, 279, 283, 290, 291, 422, 423, 424, 425, 530, 530, 539, 541, 542, 543, 544, 545, 567, 568, 583, 587], "ζ = 1/2": [-20, -20, -6, -6, 31, 31, 34, 34, 46, 46, 51, 51, 58, 58, 60, 60, 65, 65, 71, 71, 83, 83, 89, 89, 95, 95, 101, 101, 103, 103, 107, 107, 110, 110, 120, 120, 122, 122, 131, 131, 131, 131, 135, 135, 139, 139, 151, 151, 184, 184, 197, 197, 208, 208, 222, 222, 246, 246, 248, 248, 272, 272, 274, 274, 282, 282, 292, 292, 423, 423, 424, 424, 529, 529, 540, 540, 543, 543, 545, 545, 570, 570, 587, 587]}}, "density_of_states": {"bin_width_cm-1": 40, "percent_of_modes": [8, 15, 19, 14, 5, 5, 12, 2, 0, 0, 5, 0, 0, 10, 5], "percent_imaginary": 0.8}, "mean_frequency_cm-1": null, "zero_point_energy_meV_per_atom": null, "vibrational_entropy_J_per_K_mol_atoms": null, "isochoric_heat_capacity_J_per_K_mol_atoms": null}, "ground_state": {"method": "r²SCAN+rVV10", "program": "our DFT code", "energy_above_hull_meV_per_atom": 0, "magnetic_order": "none"}, "notes_on_the_results": {"notes": ["There are imaginary modes at 4 of the 8 wavevectors that were calculated. The lowest calculated mode is 32i cm⁻¹ at Γ. It has 57% of its kinetic energy on S and 36% on Pb, and moves the atoms mostly along b. S moves furthest. So the crystal would distort at 0 K, unless zero-point motion prevents it. Heat can make such a structure stable, which harmonic phonons can't show.", "The sums over the modes don't count as values, since they need every mode to be real. With every imaginary mode, which is 0.8% of all, taken as a real one of the same size, the sums over the zone give a mean frequency of 206 cm⁻¹, a zero-point energy of 38.4 meV per atom, and at 298 K an entropy of 35.7 and a heat capacity of 22.2 J/(K·mol of atoms). The lowest gap in the spectrum runs from 165 to 184 cm⁻¹."]}, "run_times": {"this_property": ["Our DFT code, r²SCAN+rVV10 single point, 110 runs: from 12 s (28 atoms, 32 k-points) to 61 s (56 atoms, 16 k-points) on 16 vCPUs, summing to 47 min.", "Our DFT code, r²SCAN DFPT permittivity and Born charges with their ground state (28 atoms, 24 k-points, further k-points of its own for the field's response): 55 s on 16 vCPUs (AMD EPYC).", "phonopy, phonon spectrum and thermal properties from given force constants (28 atoms): 5 s on 4 vCPUs (AMD EPYC).", "phonopy, phonon density of states from given force constants (28 atoms): 2 s on 4 vCPUs (AMD EPYC).", "phonopy, phonon dispersion from given force constants (28 atoms): 2 s on 4 vCPUs (AMD EPYC).", "Together these used 13 vCPU-hours."]}}